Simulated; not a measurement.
{"formula": "MnCu7", "space_group": "Fm-3m", "property": "magnetocrystalline anisotropy and orbital moments", "method": {"name": "r²SCAN with spin–orbit coupling, in the projected form, by second variation, summed by tetrahedra", "program": "dft", "known_error": "On 20 ferromagnetic metals in our tests, given their measured structures and orders, it had the measured easy direction for 16 and the anisotropy constant within a factor of two for 10, but another order can reverse its sign. r²SCAN has no unique form for spins that can tilt. On 60 random magnets with small cells, in the DFT code but with smearing, older PAW data and coarser k-meshes, the spin–orbit part in its multicollinear form, which we trust less, differed from the projected form's by a median of 21%, and had the other sign for 6. In the projected form, second variation came within 10% of self-consistent runs for 56 of the 58 of those that had both."}, "notes": ["The anisotropy is for 0 K, and includes the dipolar energy. We haven't tested the orbital moments against measurements.", "An element's sites are numbered as they come in the structure.", "The remaining notes are on the crystal's structure and ground state.", "r²SCAN can give a metal moments that are too large, or that the real one lacks, and can choose the wrong order."], "caution": "The crystal's structure or ground state is in some doubt; see the notes after the results.", "values": {"anisotropy_constant_MJ_per_m3": -0.17, "anisotropy_energy_meV_per_magnetic_atom": -0.099, "easy_plane_at_right_angles_to": "c", "direction_is_clear_of_the_k_point_error": true, "orbital_moments_μB": {"spins along c": {"Mn": 0.008, "Cu2": 0.004}, "spins along a": {"Mn": 0.009, "Cu2": 0.003}}}, "structure": {"cell": {"a": 7.248}, "sites": [["Mn", "4a", 0, 0, 0], ["Cu", "4b", 0.5, 0.5, 0.5], ["Cu", "24d", 0, 0.25, 0.25]], "relaxed_in": "r²SCAN", "starting_structure": "an ordered model of a disordered alloy, made by putting other elements into a structure from the Materials Project or the Crystallography Open Database and relaxing it with the learned potential PET-OMat"}, "ground_state": {"method": "r²SCAN", "program": "dft", "energy_above_hull_meV_per_atom": 37, "magnetic_order": "antiferromagnetic"}, "notes_on_the_results": {"notes": ["In the calculated order, spins are opposed in 2/3 of the Mn–Mn pairs at 5.13 Å and in none at 7.25 Å. The real crystal's pattern can be another.", "Spin–orbit coupling is added to the collinear state by second variation. In r²SCAN the spin moments within atomic spheres are Mn ±3.89; Cu2 ±0.04 and 0.00 μB.", "The spins lie in the plane at right angles to c. Along c they cost 0.099 meV per magnetic atom more, so K = −0.166 MJ/m³, to within about 0.006 from the k-points and how they are summed. The order has less symmetry than the crystal, and this is for the domain whose spins are reversed by the shortest step along [011] and kept by that along [110].", "In meV per magnetic atom, the energy along a less that along c is made of −0.057 from spin–orbit coupling in second variation with smearing, −0.006 from removing the smearing and −0.036 from the dipolar fields between the atoms (without a sample's shape). Half the change in each element's spin–orbit energy is Mn −0.015, Cu −0.040. That splits what two elements cause together equally between them, and would add up to the first part if second order were exact.", "Orbital moments are means over a site's atoms, projected on orthogonalised (Löwdin) atomic orbitals, in second variation, and positive where parallel to the atom's spin.", "The dipolar part is summed over the spin density of the run without spin–orbit coupling. It leaves out each atom's field on itself, taking an atom to be all the points that lie nearest to it.", "In its projected form, r²SCAN sees the spin density only along the direction that is being tested, so a tilt of the spins away from that direction has no exchange field.", "The finest k-mesh has 1,728 points. The directions' energies are summed on it by tetrahedra, which have no smearing but converge more slowly with the k-mesh. The density, the spin and orbital moments and the elements' shares have a Gaussian smearing of 0.1 eV. The PAW data and the cutoff, of 528 eV, are the defaults of the DFT code.", "The remaining notes are on the crystal's structure and ground state.", "In its magnetic order, a distortion strains the crystal by up to 0.5%, which is averaged out in the structure that is given."]}, "run_times": {"this_property": ["r²SCAN single point (16 atoms, 216 k-points, spin-polarised): 22 s on 8 vCPUs (Intel Xeon).", "NumPy and SciPy, dipolar sum over the spin density: 6 s on 8 vCPUs (Intel Xeon).", "r²SCAN single point with force-theorem magnetic anisotropy, continued from the converged state (16 atoms, 216 k-points, 1,728-point k-mesh for the non-self-consistent bands, spin-polarised): 4.2 min on 8 vCPUs (Intel Xeon).", "Together these used 37 vCPU-minutes."]}}